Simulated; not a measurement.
{"formula": "Ba6IrAgAu2", "space_group": "R3", "property": "Mössbauer parameters", "of": {"nucleus": "193Ir"}, "method": {"name": "r²SCAN", "program": "dft", "known_error": "These runs use's own PAW data, which differ from the ground state's."}, "notes": ["Spin–orbit coupling is left out, which can move the gradients at and beside Ir and Au. In our tests it moved some heavy elements' by next to nothing, and Bi's in Bi₂Se₃ by over half."], "values": {"sites": {"Ir": {"isomer_shift_mm_per_s": 3.11, "quadrupole_splitting_mm_per_s": -0.09, "Vzz_1e21_V_per_m2": -0.58, "asymmetry": 0, "Vzz_axis": "along c"}}}, "structure": {"cell": {"a": 8.065, "c": 22.732}, "sites": [["Ba", "9b", -0.0002, 0.3114, 0], ["Ba", "9b", 0.0287, 0.67, 0.8234], ["Ir", "3a", 0, 0, 0.0759], ["Ag", "3a", 0, 0, 0.5791], ["Au", "3a", 0, 0, 0.2539], ["Au", "3a", 0, 0, 0.7434]], "relaxed_in": "r²SCAN", "starting_structure": "a calculated one from the Alexandria database"}, "ground_state": {"method": "r²SCAN", "program": "dft", "energy_above_hull_meV_per_atom": null, "magnetic_order": "none"}, "notes_on_the_results": {"notes": ["The parameters are for atoms at rest. Velocities are for the γ ray of 73 keV. The splitting has the sign of eQVzz, for the ground level's tabulated quadrupole moment Q of +751 mb (Stone, IAEA, INDC(NDS)-0833, 2021).", "By Löwdin's projections in the DFT code, Ir's d orbitals hold 8.35 electrons, and dxy + dx²−y² − (dxz + dyz)/2 − dz² is +0.01, with z along the axis of Vzz. These counts move charge from anions to cations, so they compare only between sites with like neighbours, and to about 0.03 electron. A positive imbalance makes Vzz more positive, but uneven p orbitals, which aren't counted, often outweigh it.", "The isomer shift is against Ir metal, from the density at the nucleus by a straight line that is fitted to the measured shifts of 7 sites. So few sites make the known error itself unsure, and five of them are complex ions, which we calculated in salts of our own choice.", "The remaining notes are on the crystal's structure and ground state.", "We don't give the energy above the hull, which is in doubt."]}, "run_times": {"this_property": ["r²SCAN single point with electric field gradients (10 atoms, 10×10×10 k-mesh): 2.2 min on 16 vCPUs (Intel Xeon).", "r²SCAN single point with electric field gradients on a coarser k-mesh as a check (10 atoms, 448 k-points): 1.9 min on 4 vCPUs (Intel Xeon).", "r²SCAN single point (10 atoms, 6×6×6 k-mesh): 23 s on 16 vCPUs (AMD EPYC).", "Together these used 49 vCPU-minutes."]}}